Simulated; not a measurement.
{"formula": "Mn2Pd5Au5", "space_group": "C2/m", "property": "magnetic moments under pressure", "method": {"name": "r²SCAN, from cells of slightly less and more volume with the shape and atoms relaxed, at 0 K", "program": "dft", "known_error": "In our tests of r²SCAN on three strongly magnetic metals, the net moment's fall with pressure was within 12% of the measured one in two of them, but three times too small in YFe₂, and in 29 crystals whose d ln m/d ln V was 1 or more, another meta-GGA found no magnetic order in half, and typically differed by a factor of two in the rest."}, "notes": ["The values leave out spin–orbit coupling.", "The remaining notes are on the crystal's structure and ground state.", "r²SCAN can give a metal moments that are too large, or that the real one lacks, and can choose the wrong order."], "values": {"log_moment_slope_with_log_volume": 0.14, "hydrostatic_bulk_modulus_GPa": 158}, "structure": {"cell": {"a": 11.926, "b": 3.999, "c": 8.941, "beta": 116.19}, "sites": [["Mn", "4i", 0.084, 0, 0.7462], ["Pd", "2a", 0, 0, 0], ["Pd", "4i", 0.1646, 0, 0.4984], ["Pd", "4i", 0.2559, 0, 0.2526], ["Au", "2d", 0, 0.5, 0.5], ["Au", "4i", 0.3336, 0, 0.9991], ["Au", "4i", 0.4152, 0, 0.7471]], "relaxed_in": "r²SCAN", "starting_structure": "a calculated one from the Alexandria database"}, "ground_state": {"method": "r²SCAN", "program": "dft", "energy_above_hull_meV_per_atom": 10, "magnetic_order": "ferromagnetic"}, "notes_on_the_results": {"notes": ["With 2% less and more volume (steps of 0.02 in ln V), and the shape and atoms relaxed, in the same magnetic order, the pressure changes by +3.34 and −2.99 GPa, which is a bulk modulus of 158 GPa. Each 1% of volume changes a by 0.33%, b by 0.35% and c by 0.32%, and the angles too.", "The integral of the spin density's size, which is 0.84 μB per atom, changes by −0.29% when squeezed and by +0.27% when stretched, so d ln m/d ln V is 0.14. The net moment changes by −0.032 and +0.031 μB per formula unit."]}, "run_times": {"this_property": ["r²SCAN relaxation in a fixed cell, 7 runs (12 atoms, 525 k-points, spin-polarised): from 34 s (1 step) to 1.9 min (3 steps) on 16 vCPUs (Intel Xeon), summing to 8.4 min."]}}